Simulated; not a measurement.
{"material": "amorphous Zr₃₉Al₃₇Hf₂₄ oxide", "family": "amorphous high-κ oxides", "design": {"base": "Hf", "second": "Al", "second_percent": 37, "third": "Zr", "third_percent": 39, "fourth": null, "fourth_percent": 0, "nitrogen": 0}, "nominal_atomic_percent": {"Al": 13.14, "Hf": 8.53, "O": 64.48, "Zr": 13.85}, "method": "One cell of this glass, which learned potentials quenched from the melt and DFT then relaxed. One cell's values scatter about the glass's. Springs kept the hot anions from pairing. So fast a quench leaves more disorder than a real glass has, and the composition may really crystallise or unmix. VASP then calculated the cells in r²SCAN+rVV10 at one k-point, without spin. A cell counts as relaxed if no force is over 0.15 eV/Å. A learned potential proposes how the ions follow a strain or a field, and directions in which it slides are pinned. That can leave one cell's modulus a fifth too high. The moduli are Voigt's averages, an upper bound. Neighbours are counted within 1.32 times the cation's usual distance to its three nearest anions, and their means are over the cations. The mean bond length averages each kind of bond's median. The formation energy is from the elements' crystals and molecules, whose runs had their own cutoff and k-meshes, with no correction. The electrons' responses are plain r²SCAN's. The spectrum is of independent electrons on a finer mesh, with the empty bands raised by HSE06's shift. Tauc's line is fitted where α is 30,000 to 200,000 per cm, and no gap is given where it ends well below the cells' lowest transitions. The index is at 633 nm, from ε∞ in a finite field, with that spectrum's dispersion.", "check_against_measurements": {"summary": "Against measurements on dense films and bulk glasses of oxides and oxynitrides, this method's mean error, and its root-mean-square error in a change, were: density 1% low and 5% (45 cases); Young's modulus 18% low and 21% (29 cases); index 1% high and 3% (34 cases); dielectric constant κ 3% low and 37% (76 cases); Tauc gap 13% low and 23% (31 cases, and 1 with no value). Over amorphous materials of all sorts, they were 1% high and 2% for 50 bond lengths, and 1% high and 13% for 53 coordination numbers. No formation energy or thermal conductivity was compared.", "properties": {"density": {"bar": "met", "least_change_taken_as_resolved": "12%"}, "Young's modulus": {"bar": "missed, with an error in a change of 21% (23% among films), against a bar of 11% and 64% for predicting no change", "least_change_taken_as_resolved": "26%"}, "refractive index": {"bar": "missed, with an error in a change of 4.1% among films, against a bar of 3.5% and 19% for predicting no change", "least_change_taken_as_resolved": "7%"}, "dielectric constant κ": {"bar": "missed, with an error in a change of 37% (45% among films), against a bar of 15% and 90% for predicting no change", "least_change_taken_as_resolved": "57%"}, "Tauc gap": {"bar": "missed, with an error in a change of 23%, against a bar of 9% and 39% for predicting no change", "least_change_taken_as_resolved": "26%"}, "mean bond length": {"bar": "missed, with an error in a change of 2.7% among films, against a bar of 2% and 22% for predicting no change", "least_change_taken_as_resolved": "4%"}, "mean coordination number": {"bar": "missed, with an error in a change of 13% (15% among films), against a bar of 10% and 69% for predicting no change", "least_change_taken_as_resolved": "17%"}}}, "known_limit": "In the comparison with measurements, five of nine films with much La or Zr had a calculated κ of 1.6 to 1.8 times the measured one, though two of LaLuO₃ had a third too little. So a rise in κ that comes from adding either may not be real.", "atoms_in_the_cell": {"Al": 12, "Hf": 8, "O": 62, "Zr": 14}, "density_g_per_cm3": 5.744, "youngs_modulus_gpa": 117.267, "mean_coordination": 5.735, "mean_bond_length_angstrom": 2.031, "formation_energy_ev_per_atom": -3.509, "bulk_modulus_gpa": 106.423, "shear_modulus_gpa": 44.542, "failures": [], "structure_from_the_learned_potential": {"cubic_cell_side_angstrom": 10.525, "positions_angstrom": {"Al": [[7.803, 0.897, 7.627], [8.51, 0.151, 4.044], [0.013, 2.004, 9.087], [10.219, 5.129, 9.168], [2.903, 4.108, 2.733], [1.317, 0.007, 7.514], [1.638, 7.026, 10.005], [9.224, 8.539, 8.349], [0.556, 4.939, 1.888], [1.035, 9.953, 3.817], [5.86, 0.806, 5.078], [9.666, 5.501, 6.049]], "Hf": [[9.686, 7.553, 0.651], [8.29, 0.365, 0.753], [6.073, 2.491, 10.198], [4.627, 5.68, 0.614], [1.943, 5.4, 5.167], [6.986, 8.232, 6.208], [4.165, 6.363, 7.735], [5.91, 2.597, 2.821]], "O": [[10.258, 7.057, 9.073], [6.256, 1.373, 6.721], [0.637, 4.293, 6.181], [3.14, 6.871, 5.776], [6.813, 0.876, 3.587], [3.986, 8.699, 3.315], [9.152, 5.218, 7.7], [2.344, 10.205, 4.938], [3.486, 4.549, 7.089], [2.946, 9.76, 7.393], [0.05, 9.491, 7.872], [9.321, 1.898, 7.799], [4.889, 2.106, 1.262], [6.118, 5.358, 6.757], [7.366, 1.042, 9.464], [1.121, 8.276, 3.236], [4.361, 1.916, 9.166], [9.846, 3.663, 1.981], [4.451, 1.479, 4.232], [5.1, 7.944, 6.91], [8.52, 1.244, 5.425], [3.4, 9.857, 0.363], [8.622, 9.087, 10.021], [7.979, 9.685, 7.216], [8.745, 4.214, 5.205], [6.495, 3.493, 8.386], [5.903, 3.458, 4.896], [7.025, 4.42, 2.897], [5.504, 6.531, 9.331], [10.052, 1.354, 0.123], [6.352, 4.484, 0.191], [7.666, 7.452, 8.133], [3.524, 2.166, 6.804], [0.669, 2.057, 4.082], [0.763, 3.652, 8.958], [2.934, 3.707, 4.44], [8.38, 6.785, 5.491], [1.784, 3.377, 1.624], [7.962, 6.509, 0.124], [3.002, 6.918, 0.763], [1.592, 0.176, 2.319], [9.237, 0.802, 2.531], [10.029, 9.745, 4.57], [0.611, 5.671, 0.241], [1.749, 5.446, 3.108], [5.49, 9.464, 9.093], [1.043, 1.389, 6.453], [4.477, 4.547, 2.257], [1.685, 1.199, 8.902], [9.619, 6.176, 2.293], [3.642, 4.535, 9.74], [9.082, 8.742, 2.074], [5.703, 7.335, 1.378], [8.827, 4.245, 9.896], [7.748, 8.993, 4.251], [6.679, 9.693, 1.25], [7.434, 2.306, 1.271], [5.557, 9.608, 5.211], [6.113, 7.013, 4.269], [2.565, 6.995, 8.567], [0.981, 8.402, 0.399], [0.275, 6.575, 5.162]], "Zr": [[9.96, 2.491, 5.781], [5.988, 8.613, 2.996], [5.31, 3.284, 6.776], [0.42, 1.839, 1.978], [2.593, 1.781, 5.066], [3.696, 8.788, 5.548], [9.636, 7.826, 3.876], [6.593, 8.259, 10.175], [3.832, 10.476, 9.128], [2.747, 3.189, 8.579], [2.553, 8.743, 1.733], [8.206, 4.623, 1.293], [6.967, 5.222, 4.78], [7.35, 5.368, 8.766]]}}, "structure_relaxed_by_dft": {"cubic_cell_side_angstrom": 10.515, "positions_angstrom": {"Al": [[7.793, 0.901, 7.61], [8.508, 0.15, 4.04], [0.01, 2.006, 9.08], [10.208, 5.115, 9.17], [2.898, 4.129, 2.735], [1.317, 0.001, 7.497], [1.614, 7.024, 9.987], [9.209, 8.537, 8.335], [0.546, 4.938, 1.907], [1.042, 9.95, 3.805], [5.873, 0.81, 5.076], [9.662, 5.492, 6.049]], "Hf": [[9.669, 7.546, 0.658], [8.277, 0.372, 0.749], [6.054, 2.49, 10.185], [4.623, 5.682, 0.607], [1.952, 5.384, 5.19], [6.98, 8.223, 6.209], [4.166, 6.358, 7.713], [5.897, 2.588, 2.816]], "O": [[10.262, 7.051, 9.074], [6.242, 1.378, 6.726], [0.627, 4.273, 6.181], [3.138, 6.869, 5.774], [6.813, 0.857, 3.572], [3.998, 8.691, 3.307], [9.143, 5.214, 7.698], [2.352, 10.2, 4.917], [3.449, 4.553, 7.059], [2.943, 9.745, 7.365], [0.053, 9.469, 7.847], [9.313, 1.899, 7.789], [4.858, 2.113, 1.264], [6.09, 5.359, 6.749], [7.358, 1.051, 9.447], [1.118, 8.272, 3.234], [4.35, 1.901, 9.158], [9.828, 3.654, 1.996], [4.46, 1.479, 4.231], [5.096, 7.942, 6.9], [8.49, 1.234, 5.434], [3.409, 9.824, 0.345], [8.619, 9.079, 10.012], [7.976, 9.678, 7.217], [8.739, 4.21, 5.199], [6.463, 3.495, 8.382], [5.925, 3.438, 4.895], [7.009, 4.419, 2.891], [5.495, 6.53, 9.32], [10.04, 1.354, 0.119], [6.345, 4.484, 0.19], [7.658, 7.444, 8.129], [3.52, 2.153, 6.802], [0.666, 2.047, 4.073], [0.765, 3.647, 8.957], [2.944, 3.703, 4.435], [8.373, 6.771, 5.491], [1.776, 3.394, 1.631], [7.958, 6.496, 0.12], [2.982, 6.89, 0.763], [1.599, 0.177, 2.306], [9.228, 0.799, 2.524], [10.03, 9.752, 4.56], [0.594, 5.666, 0.256], [1.738, 5.452, 3.129], [5.514, 9.475, 9.067], [1.046, 1.387, 6.441], [4.476, 4.555, 2.259], [1.669, 1.188, 8.888], [9.612, 6.168, 2.306], [3.666, 4.52, 9.712], [9.039, 8.724, 2.089], [5.699, 7.333, 1.368], [8.814, 4.224, 9.89], [7.756, 8.987, 4.273], [6.668, 9.696, 1.237], [7.408, 2.298, 1.271], [5.566, 9.607, 5.212], [6.109, 7.019, 4.276], [2.578, 6.994, 8.573], [0.973, 8.398, 0.414], [0.285, 6.566, 5.176]], "Zr": [[9.941, 2.485, 5.775], [6.003, 8.624, 2.988], [5.295, 3.284, 6.761], [0.426, 1.84, 1.972], [2.593, 1.776, 5.057], [3.703, 8.78, 5.525], [9.632, 7.822, 3.887], [6.588, 8.252, 10.156], [3.837, 10.45, 9.096], [2.747, 3.18, 8.564], [2.56, 8.724, 1.727], [8.194, 4.619, 1.294], [6.962, 5.221, 4.769], [7.34, 5.355, 8.762]]}}, "run_times": ["melt and quench on the learned potential PET-MAD-S 1.6 (with VASP's single points, to correct its pressure), 6 runs (96 to 104 atoms): 6,484 to 11,280 s each on 4 vCPUs (AMD EPYC).", "r²SCAN+rVV10 relaxation in VASP, 6 runs (96 to 104 atoms): 236 to 465 s each on 16 vCPUs (AMD EPYC, Intel Xeon).", "r²SCAN response to a field in VASP, 4 runs (96 to 104 atoms): 1,014 to 2,715 s each on 16 vCPUs (AMD EPYC, Intel Xeon).", "r²SCAN+rVV10 force constants in VASP, 4 runs (96 to 104 atoms): 458 to 872 s each on 16 vCPUs (AMD EPYC, Intel Xeon).", "r²SCAN+rVV10 elastic constants in VASP, 5 runs (96 to 104 atoms): 673 to 1,667 s each on 16 vCPUs (AMD EPYC, Intel Xeon).", "HSE06 levels in VASP, 4 runs (96 to 104 atoms): 158 to 248 s each on 16 vCPUs (AMD EPYC, Intel Xeon).", "r²SCAN optical spectrum in VASP, 4 runs (96 to 104 atoms): 539 to 900 s each on 16 vCPUs (AMD EPYC, Intel Xeon).", "r²SCAN+rVV10 elastic constants in VASP, with no result: 753 s on 16 vCPUs (Intel Xeon)."]}